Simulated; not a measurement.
{"formula": "Y2RhPd3Ge4", "space_group": "P-4m2", "property": "plasma frequency and Fermi velocity", "method": {"name": "r²SCAN", "program": "The DFT code and BoltzTraP2 26.3.1", "known_error": "In our tests on 28 metals, its plasma frequencies missed the measured ones by 13% in the median and were mostly too high, most of all in the magnets Fe and FeSn, at 1.7 and 2.6 times the measured."}, "notes": ["BoltzTraP2 interpolated the bands from 760 irreducible k-points. The sums over the Fermi surface are at 300 K, without spin–orbit coupling. The plasma frequency is Drude's, unscreened. All electrons are taken to have one mean free path λ, which isn't calculated. Correlations that make electrons heavier are left out."], "values": {"plasma_frequency_eV": 4.46, "rms_fermi_velocity_1e5_m_per_s": 5.12, "resistivity_times_mean_free_path_1e-16_ohm_m2": 13.5, "lowest_plasma_frequency_eV": 3.97, "highest_plasma_frequency_eV": 4.68, "resistivity_times_mean_free_path_along_best_axis_1e-16_ohm_m2": 12.1, "resistivity_times_mean_free_path_along_worst_axis_1e-16_ohm_m2": 17.7}, "structure": {"cell": {"a": 4.113, "c": 10.651}, "sites": [["Y", "2g", 0, 0.5, 0.2459], ["Rh", "1a", 0, 0, 0], ["Pd", "1b", 0.5, 0.5, 0], ["Pd", "2g", 0, 0.5, 0.6394], ["Ge", "1c", 0.5, 0.5, 0.5], ["Ge", "1d", 0, 0, 0.5], ["Ge", "2g", 0, 0.5, 0.8674]], "relaxed_in": "r²SCAN", "starting_structure": "a calculated one from the Alexandria database"}, "ground_state": {"method": "r²SCAN", "program": "dft", "energy_above_hull_meV_per_atom": 46, "magnetic_order": "none"}, "notes_on_the_results": {"notes": ["The plasma frequency is 4.68 eV in the ab plane and 3.97 along c, with a root mean square of 4.46. On their own k-mesh, these sums have 0.52 states per eV and atom at the Fermi level.", "The resistivity times λ is 12.1 × 10⁻¹⁶ Ω m² in the ab plane and 17.7 along c, with a harmonic mean of 13.5."]}, "run_times": {"this_property": ["r²SCAN single point with band energies (10 atoms, 256 k-points, bands at 50 k-points): 27 s on 4 vCPUs (AMD EPYC).", "r²SCAN single point with band energies, 6 runs (10 atoms, 256 k-points): from 11 s (bands at 126 k-points) to 35 s (bands at 320 k-points) on 16 vCPUs (AMD EPYC), summing to 2.4 min.", "BoltzTraP2, band interpolation and Boltzmann transport, 4 runs (10 atoms, 7 bands): from 5 s (50 irreducible k-points) to 9 s (760 irreducible k-points) on 4 vCPUs (AMD EPYC), summing to 26 s.", "Together these used 42 vCPU-minutes."]}}